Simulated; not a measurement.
{"formula": "K4V2O3(SO4)4", "space_group": "P-1", "property": "relaxed structure and formation energy", "method": {"name": "r²SCAN", "program": "dft", "known_error": "On oxides and halides in our tests, it missed measured formation enthalpies by 0.07 eV per atom and volumes by 1% on average. Its competing phases and elements may have used any of our builds. Put on one zero, their energies agreed within 0.13 meV per atom in nine of ten, but about one magnetic run in fifty ended in another state."}, "notes": ["The hull is built from a list of measured and predicted phases of these elements, in the same method. Most of those were relaxed by a learned potential and then loosely by DFT, which in a few left the potential's cell as it was.", "In our tests the cohesive energies of 22 transition metals missed by 0.4 eV per atom on average, and a compound carries its elements' errors in proportion.", "A label such as K1 counts that element's sites, in the structure's order.", "The formation energy is relative to bcc K, bcc V, orthorhombic S₈ and O₂ molecules.", "Our list of phases has no other structure of this formula, so none was compared.", "In our tests on thirteen oxides of pentavalent V, the gap in r²SCAN was from 13% narrower than the measured one to 30% wider, and more often wider."], "values": {"formation_energy_eV_per_atom": -1.984, "energy_above_hull_meV_per_atom": 0, "cohesive_energy_eV_per_atom": 4.69, "band_gap_eV": 2.18, "gap_is_direct": true, "least_direct_gap_eV": 2.18, "density_g_per_cm3": 2.6, "volume_Å3_per_atom": 15.24, "magnetic_order": "none", "dimensions_of_bonding": 3, "is_polar": false, "nearest_neighbours_Å": {"S–O": 1.44, "V–O": 1.57, "K–O": 2.72}, "neighbours": {"K1": "11 O at 2.75 to 3.50 Å [1 more O at 3.85 Å]", "K2 and K3": "10 O at 2.72 to 3.51 Å [1 more O at 3.76 to 3.77 Å]", "K4": "9 O at 2.73 to 3.18 Å [1 more O at 3.60 Å]", "V1 and V2": "5 O (1 at 1.57 to 1.58 and 4 at 1.77 to 2.02 Å) [distorted VO₅ square pyramid; 1 more O at 2.47 to 2.54 Å]", "S1, S2, S3 and S4": "4 O at 1.44 to 1.59 Å", "O1": "1 S at 1.52 Å, 1 V at 2.02 Å (S–O–V 96°) and 1 K at 2.82 Å", "O2 and O10": "1 S at 1.45 Å and 3 K at 2.72 to 3.26 Å", "O3": "1 V at 1.58 Å and 2 K at 2.87 and 3.39 Å", "O4, O8, O9, O14 and O16": "1 S at 1.44 to 1.47 Å and 2 K at 2.73 to 2.92 Å", "O5 and O6": "1 S at 1.54 to 1.59 Å, 1 V at 1.86 to 1.97 Å (S–O–V 97 to 107°) and 2 K at 3.13 to 3.38 Å", "O7": "1 S at 1.47 Å and 2 K at 2.75 and 3.12 Å", "O11 and O18": "1 S at 1.45 Å and 3 K (2 at 2.79 to 2.85 and 1 at 3.36 to 3.50 Å)", "O12": "2 V at 1.77 and 1.78 Å (158° apart) and 1 K at 3.15 Å", "O13 and O17": "1 S at 1.53 to 1.59 Å, 1 V at 1.86 to 2.02 Å (S–O–V 96 to 109°) and 2 K (1 at 2.80 to 3.04 and 1 at 3.24 to 3.51 Å)", "O15": "1 V at 1.57 Å and 2 K at 2.97 and 3.18 Å", "O19": "1 S at 1.54 Å, 1 V at 1.96 Å (S–O–V 98°) and 1 K at 3.29 Å"}, "shortest_distances_of_other_pairs_Å": {"K–S": 3.45, "V–V": 3.48, "K–V": 3.72}, "lowest_mixture_of_other_formulas": [{"formula": "KVO2(SO4)", "space_group": "P2_12_12_1", "share_of_atoms": 0.621, "formation_energy_eV_per_atom": -2.084, "structure_is_from": "the Materials Project"}, {"formula": "K2S2O7", "space_group": "C2/c", "share_of_atoms": 0.379, "formation_energy_eV_per_atom": -1.808, "structure_is_from": "the Materials Project"}], "energy_above_that_mixture_meV_per_atom": -5}, "structure": {"cell": {"a": 7.878, "b": 10.434, "c": 11.912, "alpha": 76.74, "beta": 74.94, "gamma": 71.21}, "sites": [["K", "2i", 0.0602, 0.1652, 0.0486], ["K", "2i", 0.2041, 0.6509, 0.5527], ["K", "2i", 0.2926, 0.4581, 0.1436], ["K", "2i", 0.401, 0.0308, 0.3417], ["V", "2i", 0.1184, 0.2232, 0.6941], ["V", "2i", 0.4573, 0.2831, 0.7969], ["S", "2i", 0.0764, 0.9984, 0.6501], ["S", "2i", 0.1949, 0.5239, 0.8622], ["S", "2i", 0.3003, 0.3168, 0.472], ["S", "2i", 0.4228, 0.8245, 0.0034], ["O", "2i", 0.0137, 0.1476, 0.5939], ["O", "2i", 0.0456, 0.5995, 0.8018], ["O", "2i", 0.0594, 0.7107, 0.2178], ["O", "2i", 0.0758, 0.0548, 0.2855], ["O", "2i", 0.1259, 0.3689, 0.5706], ["O", "2i", 0.1738, 0.022, 0.7374], ["O", "2i", 0.1726, 0.3947, 0.9371], ["O", "2i", 0.2052, 0.9157, 0.566], ["O", "2i", 0.2348, 0.9022, 0.0034], ["O", "2i", 0.233, 0.3233, 0.3678], ["O", "2i", 0.2493, 0.608, 0.9205], ["O", "2i", 0.2977, 0.2204, 0.7598], ["O", "2i", 0.3647, 0.472, 0.7615], ["O", "2i", 0.3772, 0.1744, 0.5259], ["O", "2i", 0.3717, 0.7462, 0.3069], ["O", "2i", 0.4137, 0.4064, 0.4584], ["O", "2i", 0.4382, 0.6824, 0.0782], ["O", "2i", 0.4601, 0.1857, 0.1117], ["O", "2i", 0.494, 0.1214, 0.9197]], "relaxed_in": "r²SCAN", "before_relaxation": {"source": "a calculated one from the Materials Project", "space_group": "P-1", "cell": {"a": 7.962, "b": 10.732, "c": 12.259, "alpha": 76.59, "beta": 75.59, "gamma": 71.21}, "sites": [["K", "2i", 0.0645, 0.165, 0.0501], ["K", "2i", 0.2043, 0.652, 0.5542], ["K", "2i", 0.3056, 0.4553, 0.1445], ["K", "2i", 0.4064, 0.033, 0.3415], ["V", "2i", 0.1179, 0.2234, 0.6884], ["V", "2i", 0.449, 0.2861, 0.801], ["S", "2i", 0.0786, 0.9982, 0.6504], ["S", "2i", 0.1945, 0.5251, 0.8608], ["S", "2i", 0.2997, 0.3181, 0.4723], ["S", "2i", 0.4221, 0.8246, 0.0046], ["O", "2i", 0.0141, 0.1438, 0.5924], ["O", "2i", 0.0444, 0.6004, 0.8019], ["O", "2i", 0.0649, 0.7078, 0.2287], ["O", "2i", 0.072, 0.0545, 0.2874], ["O", "2i", 0.1213, 0.3677, 0.5647], ["O", "2i", 0.1741, 0.0246, 0.736], ["O", "2i", 0.1737, 0.3971, 0.9328], ["O", "2i", 0.2092, 0.9161, 0.5708], ["O", "2i", 0.2346, 0.9024, 0.0073], ["O", "2i", 0.2408, 0.3227, 0.3672], ["O", "2i", 0.2495, 0.606, 0.919], ["O", "2i", 0.2911, 0.2257, 0.7589], ["O", "2i", 0.3629, 0.4749, 0.7628], ["O", "2i", 0.3755, 0.1785, 0.5277], ["O", "2i", 0.3777, 0.7421, 0.3013], ["O", "2i", 0.4093, 0.407, 0.4626], ["O", "2i", 0.4381, 0.6842, 0.0766], ["O", "2i", 0.4668, 0.1837, 0.1088], ["O", "2i", 0.4877, 0.1252, 0.9215]]}}, "notes_on_the_results": {"notes": ["DFT reaches this structure both by itself and after a learned potential has taken the relaxation's first steps. No distortion of lower symmetry was looked for, except any that an order of spins or orbitals brings, so the crystal may be unstable against one.", "Through its 5 O, each V shares an edge with 1 S, and corners with 1 V (V–O–V 158°) and 1 S. Through their 4 O, S1 and S4 each share an edge with 1 V. Through their 4 O, S2 and S3 each share a corner with 1 V. That count leaves out K.", "The relaxed crystal is itself among the listed phases, one from the Materials Project, and the Materials Project or the COD lists a sample in its space group.", "No moments survive from a start with parallel spins.", "The band gap is direct, at the zone-boundary point k = (0, 0.5, 0.5). The conduction bands are as low at the zone-boundary point k = (0.5, 0.5, 0), to within 0.01 eV. Here k is in the reciprocal axes of the conventional cell."]}, "run_times": {"relaxation_and_ground_state": ["The learned potential PET-OMat, first guess at the structure, which DFT may not use (58 atoms): 24 s on 4 vCPUs (AMD EPYC).", "r²SCAN single point, 3 runs (58 atoms): from 20 s (12 k-points, spin-polarised) to 29 s (48 k-points) on 16 vCPUs (AMD EPYC), summing to 74 s.", "r²SCAN relaxation, 2 runs (58 atoms): 14 s (8 k-points, 8 steps) and 37 s (12 k-points, 9 steps) on 16 vCPUs (AMD EPYC).", "r²SCAN single point with band energies, 2 runs (58 atoms, 12 k-points): 39 s (bands at 67 k-points) and 43 s (bands at 45 k-points) on 16 vCPUs (AMD EPYC).", "Together these used 57 vCPU-minutes."]}}